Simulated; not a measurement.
{"formula": "Ca3TeO6", "space_group": "R3", "property": "electric field gradients and quadrupole couplings", "method": {"name": "r²SCAN", "program": "dft", "known_error": "In our tests on 74 crystals, 83 quadrupole couplings of various elements lay typically 10% from the measured ones, and within 25% four times in five, though small ones can be far off."}, "notes": ["The gradients are for atoms at rest. Vzz is the tensor's principal value of largest size. A coupling is the size of eQVzz/h, for the isotope's tabulated quadrupole moment Q (Stone, IAEA, INDC(NDS)-0833, 2021). A site's number counts its element's sites in the structure's order.", "Spin–orbit coupling is left out, which can move the gradients at and beside Te. In our tests it moved some heavy elements' by next to nothing, and Bi's in Bi₂Se₃ by over half.", "The remaining notes are on the crystal's structure and ground state.", "The gap in r²SCAN is typically 20 to 30% too narrow, by our tests."], "caution": "The crystal's structure or ground state is in some doubt; see the notes after the results.", "structure": {"cell": {"a": 5.683, "c": 14.354}, "sites": [["Ca", "3a", 0, 0, 0], ["Ca", "3a", 0, 0, 0.2253], ["Ca", "3a", 0, 0, 0.4968], ["Te", "3a", 0, 0, 0.7171], ["O", "9b", 0.022, 0.6102, 0.4551], ["O", "9b", 0.0845, 0.3807, 0.3007]], "relaxed_in": "r²SCAN", "starting_structure": "a calculated one from the Alexandria database"}, "values": {"sites": {"Ca1": {"Vzz_1e21_V_per_m2": 4.62, "asymmetry": 0.0, "isotope": "43Ca", "quadrupole_coupling_size_MHz": 4.56, "highest_NQR_line_MHz": 0.977}, "Ca2": {"Vzz_1e21_V_per_m2": 0.98, "asymmetry": 0.0, "isotope": "43Ca", "quadrupole_coupling_size_MHz": 0.966, "highest_NQR_line_MHz": 0.207}, "Ca3": {"Vzz_1e21_V_per_m2": 2.02, "asymmetry": 0.0, "isotope": "43Ca", "quadrupole_coupling_size_MHz": 1.99, "highest_NQR_line_MHz": 0.427}, "Te": {"Vzz_1e21_V_per_m2": 0.21, "asymmetry": 0.0}, "O1": {"Vzz_1e21_V_per_m2": 10.9, "asymmetry": 0.06, "Vzz_axis": "towards a neighbouring Te", "isotope": "17O", "quadrupole_coupling_size_MHz": 6.74, "highest_NQR_line_MHz": 2.02}, "O2": {"Vzz_1e21_V_per_m2": 9.76, "asymmetry": 0.18, "Vzz_axis": "towards a neighbouring Te", "isotope": "17O", "quadrupole_coupling_size_MHz": 6.04, "highest_NQR_line_MHz": 1.8}}}, "ground_state": {"method": "r²SCAN", "program": "dft", "energy_above_hull_meV_per_atom": 32, "magnetic_order": "none"}, "notes_on_the_results": {"notes": ["By Löwdin's projections, O1's p orbital along the axis of Vzz holds 1.50 electrons, and the two across it 1.79 each on average; O2's p orbital along the axis of Vzz holds 1.52 electrons, and the two across it 1.78 each on average. These counts move charge from anions to cations, so they compare only between sites with like neighbours, and to about 0.03 electron. In our tests such counts followed large changes of a gradient, but not always those of about 10%.", "The remaining notes are on the crystal's structure and ground state.", "The crystal lies 32 meV per atom above another structure of this formula, one built by analogy with a form of Mg₃TeO₆, in space group R-3.", "Another structure of this formula, one from the Materials Project in space group P2_1/c, lies 30 meV per atom below the crystal."]}, "run_times": {"this_property": ["r²SCAN single point with electric field gradients (10 atoms, 7×7×7 k-mesh): 15 s on 4 vCPUs (AMD EPYC).", "r²SCAN single point (10 atoms, 7×7×7 k-mesh): 20 s on 4 vCPUs (AMD EPYC).", "Together these used 2.3 vCPU-minutes."]}}